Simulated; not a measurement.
{"formula": "Tm2Mn2O7", "space_group": "Fd-3m", "property": "electronic permittivity and Born charges", "method": {"name": "HSE06 perturbation theory, with the ions held, on the structure from r²SCAN+U (U = 1.7 eV on Mn), in its magnetic order", "program": "our DFT code", "known_error": "In our tests of HSE06 on 15 magnetic insulators, beside four in which it gave no value or didn't finish, the electronic permittivity was typically 6% from the measured one, and no crystal's mean error was much over 10%, except in two compounds of Eu, whose values were 20 and 51% too high, but no tested crystal had 4f in the core."}, "notes": ["The indices and the reflectance, at normal incidence, hold well below the gap and above the vibrations, and the polarisability is by Clausius and Mossotti's relation.", "Tensors have x along a and y in the plane of a and b, and a Born tensor is that of the atom at its site's listed position, with a row for each direction of the field. An element's sites are numbered in the structure's order.", "The structure's stability wasn't tested in HSE06.", "The remaining notes are on the crystal's structure and ground state.", "Tm is calculated as trivalent, with its 4f electrons held in the core, so their moment and levels are left out. Its PAW file is pslibrary's, regenerated with an added f projector that was set by agreement with VASP.", "Tm's empty 4f level may really lie below the conduction band, and narrow the gap.", "In our tests on oxides, the gap in r²SCAN with a U missed measured ones by 0.5 eV on average, and was about as often too wide as too narrow.", "r²SCAN+U can choose the wrong magnetic order, or give one to a crystal that really has none."], "structure": {"origin_choice": 2, "cell": {"a": 9.812}, "sites": [["Tm", "16c", 0, 0, 0], ["Mn", "16d", 0.5, 0.5, 0.5], ["O", "8a", 0.125, 0.125, 0.125], ["O", "48f", 0.4194, 0.125, 0.125]], "relaxed_in": "r²SCAN+U (U = 1.7 eV on Mn)", "starting_structure": "a calculated one from the Materials Project"}, "values": {"electronic_permittivity": 6.08, "refractive_index": 2.47, "principal_refractive_indices": [2.465, 2.465, 2.465], "birefringence": 0.0, "reflectance_below_the_gap": 0.179, "electronic_polarisability_Å3_per_formula_unit": 17.7, "electronic_permittivity_tensor": [[6.08, 0, 0], [0, 6.08, 0], [0, 0, 6.08]], "born_charges_e": [{"site": "Tm", "mean": 3.87, "tensor": [[3.87, 0.02, 0.02], [0.02, 3.87, 0.02], [0.02, 0.02, 3.87]]}, {"site": "Mn", "mean": 4.91, "tensor": [[4.91, -0.27, -0.27], [-0.27, 4.91, -0.27], [-0.27, -0.27, 4.91]]}, {"site": "O1", "mean": -2.61}, {"site": "O2", "mean": -2.49, "tensor": [[-1.74, 0, 0], [0, -2.87, -1.4], [0, -1.4, -2.87]]}]}, "ground_state": {"method": "r²SCAN+U", "program": "our DFT code", "energy_above_hull_meV_per_atom": 0, "magnetic_order_without_4f_moments": "ferromagnetic"}, "run_times": {"this_property": ["Our DFT code, HSE06 single point (22 atoms, 3×3×3 k-mesh, spin-polarised): 1.7 min on 16 vCPUs (Intel Xeon).", "Our DFT code, HSE06 DFPT permittivity and Born charges with their ground state (22 atoms, 3×3×3 k-mesh, 6×6×6 k-mesh for the field's response in a reduced basis, 2×2×2 k-mesh for the exact exchange in that response, spin-polarised): 12 min on 32 vCPUs (Intel Xeon).", "Together these used 7.1 vCPU-hours."]}}